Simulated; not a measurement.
{"formula": "Zr4GeN2S", "space_group": "P-6m2", "property": "relaxed structure and formation energy", "method": {"name": "r²SCAN", "program": "dft", "known_error": "On compounds other than oxides and halides in our tests, it missed measured formation enthalpies by 0.06 eV per atom and volumes by 1.6% on average. Its competing phases and elements may have used any of our builds. Put on one zero, their energies agreed within 0.13 meV per atom in nine of ten, but about one magnetic run in fifty ended in another state."}, "notes": ["A learned potential took the relaxation's first steps, and DFT finished it. No distortion of lower symmetry was looked for, except any that an order of spins or orbitals brings, so the crystal may be unstable against one.", "The hull is built from a list of measured and predicted phases of these elements, in the same method. Most of those were relaxed by a learned potential and then loosely by DFT, which in a few left the potential's cell as it was.", "In our tests the cohesive energies of 22 transition metals missed by 0.4 eV per atom on average, and a compound carries its elements' errors in proportion.", "The states at the Fermi level are averaged over about 0.1 eV.", "A label such as Zr1 counts that element's sites, in the structure's order.", "Our list of phases has no other structure of this formula, so none was compared."], "values": {"formation_energy_eV_per_atom": -1.544, "energy_above_hull_meV_per_atom": 116, "cohesive_energy_eV_per_atom": 6.44, "band_gap_eV": 0.0, "states_at_fermi_level_per_eV_per_atom": 0.52, "unenhanced_sommerfeld_coefficient_mJ_per_K2_per_mol_of_atoms": 1.24, "density_g_per_cm3": 6.69, "volume_Å3_per_atom": 15.44, "magnetic_order": "none", "dimensions_of_bonding": 3, "is_polar": false, "nearest_neighbours_Å": {"Zr–N": 2.28, "Zr–S": 2.66, "Zr–Ge": 2.84}, "neighbours": {"Zr1": "3 N at 2.29 Å, 3 S at 2.66 Å and 10 Zr (3 at 3.10, 6 at 3.37 and 1 at 3.64 Å) [ZrN₃S₃ octahedron, angles 78 to 94°]", "Zr2": "3 N at 2.28 Å, 3 Ge at 2.84 Å and 9 Zr (3 at 3.10 and 6 at 3.37 Å)", "Ge": "6 Zr at 2.84 Å [distorted trigonal prism]", "N": "6 Zr (3 at 2.28 and 3 at 2.29 Å)", "S": "6 Zr at 2.66 Å"}, "shortest_distances_of_other_pairs_Å": {"Ge–Ge": 3.37}, "lowest_mixture_of_other_formulas": [{"formula": "ZrN", "space_group": "P6_3/mmc", "share_of_atoms": 0.5, "formation_energy_eV_per_atom": -1.953, "structure_is_from": "our own calculations"}, {"formula": "ZrGe", "space_group": "Pnma", "share_of_atoms": 0.25, "formation_energy_eV_per_atom": -0.875, "structure_is_from": "the Materials Project"}, {"formula": "ZrS", "space_group": "P-6m2", "share_of_atoms": 0.25, "formation_energy_eV_per_atom": -1.859, "structure_is_by_analogy": true}], "energy_above_that_mixture_meV_per_atom": 116}, "structure": {"cell": {"a": 3.366, "c": 12.59}, "sites": [["Zr", "2g", 0, 0, 0.3556], ["Zr", "2h", "1/3", "2/3", 0.1642], ["Ge", "1a", 0, 0, 0], ["N", "2i", "2/3", "1/3", 0.2589], ["S", "1d", "1/3", "2/3", 0.5]], "relaxed_in": "r²SCAN", "before_relaxation": {"source": "a calculated one from the Open Quantum Materials Database", "space_group": "P-6m2", "cell": {"a": 3.356, "c": 12.743}, "sites": [["Zr", "2g", 0, 0, 0.3567], ["Zr", "2h", "1/3", "2/3", 0.1655], ["Ge", "1a", 0, 0, 0], ["N", "2i", "2/3", "1/3", 0.2596], ["S", "1d", "1/3", "2/3", 0.5]]}}, "notes_on_the_results": {"notes": ["Through its 3 N and 3 S, Zr1 shares a face with 1 Zr, edges with 9 Zr, and corners with 9 Zr (Zr–N/S–Zr 137 to 179°). Through its 3 N, Zr2 shares edges with 3 Zr, and corners with 9 Zr (Zr–N–Zr 95 to 179°). That count leaves out Ge.", "The formation energy is relative to ω-Zr (lower in r²SCAN than its usual form), diamond Ge, N₂ molecules and orthorhombic S₈.", "The ZrN in the mixture lies 16 meV per atom below a measured form, which is in space group Fm-3m (COD 1538058).", "No lower state came from starting with parallel spins."]}, "run_times": {"relaxation_and_ground_state": ["The learned potential PET-MAD, first guess at the structure, which DFT may not use (8 atoms): 16 s on 4 vCPUs (AMD EPYC).", "r²SCAN single point, 5 runs (8 atoms): from 9 s (363 k-points, light settings) to 19 s (363 k-points, spin-polarised, light settings) on 4 vCPUs (Intel Xeon), summing to 73 s.", "r²SCAN relaxation (8 atoms, 363 k-points, 6 steps): 20 s on 4 vCPUs (Intel Xeon).", "r²SCAN relaxation (8 atoms, 900 k-points, 5 steps): 10 s on 16 vCPUs (Intel Xeon).", "r²SCAN single point with band energies (8 atoms, 576 k-points, bands at 180 k-points): 47 s on 4 vCPUs (Intel Xeon).", "Together these used 13 vCPU-minutes."]}}